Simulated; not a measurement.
{"step": "SiH4* → SiH3* + H*", "covered_by": "Cl*, 7 in the cell, or 6.9 a nm²", "face": "Ru(0001)", "about": "Part of a network of reactions for the thermal atomic layer deposition of Ru on itself. The slab was cut from the crystal at rev-vdW-DF2's lattice (a = 2.711, c = 4.276 Å), and is 6.4 Å thick, with its lowest 50% of atoms held. In rev-vdW-DF2's tests of this slab with Cl, CO and an adatom, a finer k-mesh than the energies' moved an energy of adsorption by up to 0.01 eV (0.5%), a wider cell (where the site was the same) by 0.01 eV (0.6%), and more held layers by 0.07 eV (3.3%), where the percentages are of those energies' mean size.", "method": "Plane-wave PAW DFT in our DFT code. rev-vdW-DF2 made the structures and vibrations, from starts that learned potentials proposed, and r²SCAN+rVV10, optB88-vdW and RPBE are single points on those structures. optB88-vdW is close kin to rev-vdW-DF2, so their agreement shows little. RPBE has no dispersion, so it binds large fragments too weakly, to the slab and to each other. A star marks what is adsorbed. Energies are electronic, with no zero-point energy unless they say so. PET-MAD ran with D3 dispersion. The slab is Ru64, with its lowest 32 atoms held, in a cell of 1.02 nm² by 22.5 Å, with a dipole correction. Its k-mesh is 2×2 shifted for structures and 3×3 shifted for energies, which are extrapolated from a Gaussian smearing of 0.2 eV. Each energy had a search for lower electronic states. rev-vdW-DF2's also tested for a magnet, and the other methods have spin only where it found one. In a bond or a structure the slab's atoms are marked (s) and the layer's (l), and z is from the slab's highest atom under the layer alone. Atoms count as bonded within 1.22 times the sum of their covalent radii plus 0.1 Å, and hollows of different stacking aren't told apart. Wavenumbers are with the slab held still, so by the reduced mass the stretch of a bond to one of its atoms is too low, by up to about half where that atom is much the lighter. The layer is held still too, so the stretch of a heavy atom's bond to one of its light atoms can be several times too low. The layer's copies are spectators, and whatever the equation names is added to them. Every structure has that same count, which stay whole on the slab but are arranged anew, and its energy is taken against the layer alone, as its own search arranged it, which needn't be the lowest way. What is added can squeeze the spectators into the rest of a small cell, which can cost more than on a wide face at this coverage. Only a metal atom that is added, bare or in a complex, may bond to spectators, and not if one of its ligands is their like. Any other bond to one counts as another species, and so as another step. Whether such a layer would form, or last at a process's temperature, isn't tested here. Each reactant and product is at its lowest found, in a cell of its own with the whole layer. But SiH4* was sought by landing the free molecule, so a lower form may lie behind a barrier. A path may pass through such a form, and the values still count from the given one.", "the_layer_alone_in_rev-vdW-DF2": {"copies_by_their_bonds": {"Cl to 2 Ru": 6, "Cl to 3 Ru": 1}}, "search": "The learned potential PET-MAD began 18 scans and 40 guesses with the bonds half made, tried tops in 48 further arrangements of the spectators, and refined the lowest. DFT tried 3 of its lowest paths, and a lower one may exist. Moves between sites, of the spectators too, are taken to be faster than the step.", "known_errors": ["Against 15 barriers of small molecules on Ru, Rh, Ir and NiAl, derived from measurements (three are those of functionals that match molecular beams, one of them RPBE), the mean absolute error was 0.41 eV (46% of the mean size) in rev-vdW-DF2, 0.50 (55%) in r²SCAN+rVV10, 0.35 (39%) in optB88-vdW and 0.16 (18%) in RPBE. On average rev-vdW-DF2 put the 7 from the gas 0.56 eV (77%) too low, the 5 splittings on the surface 0.29 eV (31%) too low and the 3 recombinations 0.28 eV (22%) too high. In rev-vdW-DF2, 29 differences between them of over 0.2 eV (0.87 on average) were 58% off, and 86% had the right sign. So rev-vdW-DF2 missed our pass mark (0.2 eV and 25%, with differences under 50% off and 85% right in sign). RPBE met it. Trends between faces are barely tested. No measured case had a halogen, a precursor or a large ligand, or was on Mo or a silicide.", "That check is of clean faces. Among spectators only two values were checked, water's binding among O on Ru and CO's barrier to burning among O on Rh (with 0.44 of a layer, against the measured 0.5), and the mean absolute error was 0.18 eV (20% of the mean size) in rev-vdW-DF2, 0.33 (37%) in r²SCAN+rVV10, 0.18 (21%) in optB88-vdW and 0.27 (30%) in RPBE. These are too few for a pass.", "A lower arrangement may exist. A fragment that is no step's reactant has seldom had such a start.", "Of 161 random states and tops on covered faces, a search twice as long from another seed found one lower by over 0.1 eV for 29 (18%), by 1.12 eV at most, and only a higher one for 25. It found one for 1 of the 2 that had none.", "In 14 random cases with no spin in the narrower cells, VASP's r²SCAN+rVV10 gave the saddles' heights over their two ends within 0.008 eV of this program's on average (1.0% of their mean size), and 0.04 eV at worst."], "outcome": "The top is a saddle that was converged on DFT's forces, with a negative curvature along its mode. DFT relaxations from its two sides gave the structures before and after it. Those could stop at 0.05 eV/Å, so either may be a shelf and no true minimum.", "top_above_the_reactants_eV": {"covered": {"rev-vdW-DF2": 0.19, "r²SCAN+rVV10": 0.17, "optB88-vdW": 0.23, "RPBE": 0.31, "range": "0.14 eV, 62% of their mean size (0.06 eV without RPBE)"}}, "top_above_the_free_molecule_eV": {"covered": {"rev-vdW-DF2": -0.92, "r²SCAN+rVV10": -1.17, "optB88-vdW": -0.68, "RPBE": 0.16, "range": "1.33 eV, 182% of their mean size (0.49 eV without RPBE)", "signs": "differ, but only by RPBE's"}}, "top_above_the_products_eV": {"covered": {"rev-vdW-DF2": 0.44, "r²SCAN+rVV10": 0.52, "optB88-vdW": 0.42, "RPBE": 0.42, "range": "0.10 eV, 22% of their mean size (0.10 eV without RPBE)"}}, "reaction_energy_eV": {"covered": {"rev-vdW-DF2": -0.25, "r²SCAN+rVV10": -0.35, "optB88-vdW": -0.19, "RPBE": -0.11, "range": "0.24 eV, 107% of their mean size (0.16 eV without RPBE)", "signs": "agree"}}, "rates": {"about": "By transition-state theory, at kT/h over the highest in free energy of the top and the two sides, with no tunnelling, diffusion or count of equivalent paths. Where two fragments meet, a constant is per site, and is to be multiplied by both coverages. The adsorbate's atoms vibrate harmonically on a rigid slab, with imaginary modes and those under 50 cm⁻¹ raised to that, which understates the entropy of what is loosely bound. They leave out the layer's own vibrations and the entropy of its arrangements.", "°C": [200, 300, 400], "forward": {"rev-vdW-DF2_zero_point_change_to_the_top_eV": -0.03, "rev-vdW-DF2_prefactor_over_the_top_at_300_°C_per_s": "7.4e+12", "log10_rate_constant_per_s": {"rev-vdW-DF2": [11.2, 11.5, 11.7], "r²SCAN+rVV10": [11.3, 11.6, 11.8], "optB88-vdW": [10.8, 11.2, 11.4], "RPBE": [9.9, 10.5, 10.9], "range": [1.4, 1.1, 0.9], "range_without_RPBE": [0.5, 0.4, 0.4]}}, "backward": {"rev-vdW-DF2_zero_point_change_to_the_top_eV": -0.04, "rev-vdW-DF2_prefactor_over_the_top_at_300_°C_per_s": "1.4e+13", "log10_rate_constant_per_s": {"rev-vdW-DF2": [8.8, 9.6, 10.2], "r²SCAN+rVV10": [8.0, 8.9, 9.6], "optB88-vdW": [9.0, 9.8, 10.4], "RPBE": [9.1, 9.8, 10.4], "range": [1.1, 0.9, 0.8], "range_without_RPBE": [1.0, 0.9, 0.8]}}, "from_the_gas": {"about": "Of an ideal gas that is trapped at every collision, and then either leaves or takes this step, on 15 sites a nm². It assumes a free way to where the path begins, which may be a ready hole in the layer, so the real chance may be orders of magnitude lower.", "collisions_per_site_and_s_at_10_Pa": [14000.0, 13000.0, 12000.0], "log10_chance_per_collision_if_the_way_in_is_free": {"rev-vdW-DF2": [0.0, 0.0, 0.0], "r²SCAN+rVV10": [0.0, 0.0, 0.0], "optB88-vdW": [0.0, 0.0, 0.0], "RPBE": [-4.8, -4.4, -4.2], "range": [4.8, 4.4, 4.2], "range_without_RPBE": [0.0, 0.0, 0.0]}}}, "in_rev-vdW-DF2": {"apart": {"SiH4*": "Si to 3 Ru; H to 1 Ru (×3)", "H*": "H to 3 Ru", "SiH3*": "Si to 3 Ru; H to 1 Ru (×2)"}, "along_the_path": {"before": {"eV_against_the_top_on_the_structures_mesh": -0.03, "parting_Si1–H2_Å": 1.77, "bonded": "Si to 3 Ru; H to 1 Ru (×3)"}, "top": {"eV_against_the_top_on_the_structures_mesh": 0.0, "parting_Si1–H2_Å": 2.13, "bonded": "Si to 3 Ru; H to 1 Ru (×3)"}, "after": {"eV_against_the_top_on_the_structures_mesh": -0.11, "parting_Si1–H2_Å": 2.73, "bonded": "Si to 3 Ru; H to 3 Ru; H to 1 Ru (×2)"}}, "at_the_top": {"bonds_to_the_slab_Å": {"Si1–Ru(s)": [2.33, 2.4, 2.46], "H2–Ru(s)": [1.66], "H3–Ru(s)": [1.72], "H4–Ru(s)": [1.73]}, "own_bonds_Å": {"Si1–H3": 1.73, "Si1–H4": 1.72, "Si1–H5": 1.49}, "bader_charge_e": 0.25, "bader_charges_e": {"Si1": 1.79, "H2": -0.14, "H3": -0.38, "H4": -0.42, "H5": -0.59}, "work_function_eV": {"the_layer_alone": 5.51, "with_it": 5.54}, "wavenumbers_cm-1": "323i 188 224 359 414 432 549 561 599 1020 1079 1602 1629 1805 2170", "to_the_nearest_spectators_Å": ["H3–Cl(l) 2.68", "H2–Cl(l) 2.81", "H4–Cl(l) 3.11"], "structure_Å": "Si1 0.00 0.00 1.80; H2 -0.84 1.92 1.41; H3 1.25 -1.19 1.70; H4 -1.45 -0.93 1.73; H5 0.02 0.14 3.28; Ru(s) 1.33 -0.90 0.00; Ru(s) -0.04 1.51 0.02; Ru(s) -1.42 -0.88 0.00; Cl(l) 3.85 -1.11 2.34; Cl(l) 1.04 3.79 2.34; Cl(l) -4.15 -2.46 1.91"}}, "doubts": ["The barrier to getting through the layer from the gas has no estimate here, and may be what limits this step.", "Some of these results are doubtful; see the notes after them."], "notes_on_the_results": {"doubts": ["On PET-MAD 6 of 56 starts of SiH4* broke up, so it may split where it reaches the slab, as most of those starts put it in a ready hole in the layer. Its state is only the lowest that stayed whole."]}, "run_times": ["a search for a fragment's layers with the learned potential PET-MAD (77 atoms): 969 s on 16 vCPUs (AMD EPYC).", "anneals by molecular dynamics, and relaxations with a learned potential, and not DFT (71 atoms): 131 s on one shared H100.", "relaxations with a learned potential, and not DFT (71 atoms): 1 s on one shared H100.", "rev-vdW-DF2 relaxation of a slab in our DFT code, 4 runs (71 atoms): 69 to 85 s each on 16 vCPUs (AMD EPYC).", "rev-vdW-DF2 single point on a slab in our DFT code, with a search for lower electronic states, 3 runs (71 to 76 atoms): 17 to 284 s each on 16 vCPUs (AMD EPYC).", "a search for a fragment's poses with the learned potential PET-MAD (69 atoms): 114 s on 16 vCPUs (AMD EPYC).", "a search for a fragment's poses among spectators with the learned potential PET-MAD (76 atoms): 494 s on 16 vCPUs (AMD EPYC).", "a search for a step's saddles with the learned potential PET-MAD (76 atoms): 1,467 s on 16 vCPUs (AMD EPYC).", "rev-vdW-DF2 search for a saddle and its ends in our DFT code, with the learned potential PET-MAD choosing the steps (76 atoms): 589 s on 16 vCPUs (AMD EPYC).", "r²SCAN+rVV10 single point on a slab in our DFT code, with a search for lower electronic states, 2 runs (71 to 76 atoms): 113 to 188 s each on 16 vCPUs (AMD EPYC, Intel Xeon).", "optB88-vdW single point on a slab in our DFT code, with a search for lower electronic states, 2 runs (71 to 76 atoms): 39 to 56 s each on 16 vCPUs (AMD EPYC, Intel Xeon).", "RPBE single point on a slab in our DFT code, with a search for lower electronic states, 2 runs (71 to 76 atoms): 28 to 44 s each on 16 vCPUs (AMD EPYC).", "rev-vdW-DF2 force constants of an adsorbate by finite differences in our DFT code (76 atoms): 364 s on 16 vCPUs (AMD EPYC)."]}